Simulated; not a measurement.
{"formula": "FeSbO4", "space_group": "Cmmm", "property": "altermagnetism and spin splitting", "method": {"name": "r²SCAN+U (U = 2.5 eV on Fe)", "program": "dft", "known_error": "Its classing of a given order agreed with a second analysis for all 137 antiferromagnets in our tests, so it is as sure as the calculated order and structure."}, "notes": ["These values belong to the calculated collinear order, which may well not be the real one, and another order would have others.", "The values leave out spin–orbit coupling.", "The remaining notes are on the crystal's structure and ground state.", "In our tests on oxides, the gap in r²SCAN with a U missed measured ones by 0.5 eV on average, and was about as often too wide as too narrow.", "r²SCAN+U can choose the wrong magnetic order, or give one to a crystal that really has none."], "values": {"is_altermagnet": false, "largest_spin_moment_within_a_sphere_μB": 4.03}, "structure": {"cell": {"a": 6.452, "b": 6.693, "c": 3.091}, "sites": [["Fe", "2a", 0, 0, 0], ["Sb", "2c", 0.5, 0, 0.5], ["O", "4h", 0.1968, 0, 0.5], ["O", "4i", 0, 0.3075, 0]], "relaxed_in": "r²SCAN+U (U = 2.5 eV on Fe)", "starting_structure": "a calculated one from the Materials Project"}, "ground_state": {"method": "r²SCAN+U", "program": "dft", "energy_above_hull_meV_per_atom": 0, "magnetic_order": "antiferromagnetic"}, "notes_on_the_results": {"notes": ["In the calculated order, spins are opposed in all of the Fe–Fe pairs at 3.09 Å. The real crystal's pattern can be another.", "It isn't an altermagnet, since a translation takes one spin's atoms to the other's, which makes the two spins' bands the same at every k-point. None of the orders that were searched is one."]}}